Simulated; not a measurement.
{"material": "amorphous Si₄₀La₃₇Al₂₃ oxide", "family": "silicate glasses and oxynitrides", "design": {"base": "Al", "second": "Si", "second_percent": 40, "third": "La", "third_percent": 37, "fourth": null, "fourth_percent": 0, "nitrogen": 0}, "nominal_atomic_percent": {"Al": 8.52, "La": 13.7, "O": 62.96, "Si": 14.81}, "method": "One cell of this glass, which learned potentials quenched from the melt and DFT then relaxed. One cell's values scatter about the glass's. Springs kept the hot anions from pairing. So fast a quench leaves more disorder than a real glass has, and the composition may really crystallise or unmix. VASP then calculated the cells in r²SCAN+rVV10 at one k-point, without spin. A cell counts as relaxed if no force is over 0.15 eV/Å. A learned potential proposes how the ions follow a strain or a field, and directions in which it slides are pinned. That can leave one cell's modulus a fifth too high. The moduli are Voigt's averages, an upper bound. Neighbours are counted within 1.32 times the cation's usual distance to its three nearest anions, and their means are over the cations. The mean bond length averages each kind of bond's median. The formation energy is from the elements' crystals and molecules, whose runs had their own cutoff and k-meshes, with no correction. The electrons' responses are plain r²SCAN's. The spectrum is of independent electrons on a finer mesh, with the empty bands raised by HSE06's shift. Tauc's line is fitted where α is 30,000 to 200,000 per cm, and no gap is given where it ends well below the cells' lowest transitions. The index is at 633 nm, from ε∞ in a finite field, with that spectrum's dispersion.", "check_against_measurements": {"summary": "Against measurements on dense films and bulk glasses of oxides and oxynitrides, this method's mean error, and its root-mean-square error in a change, were: density 1% low and 5% (45 cases); Young's modulus 18% low and 21% (29 cases); index 1% high and 3% (34 cases); dielectric constant κ 3% low and 37% (76 cases); Tauc gap 13% low and 23% (31 cases, and 1 with no value). Over amorphous materials of all sorts, they were 1% high and 2% for 50 bond lengths, and 1% high and 13% for 53 coordination numbers. No formation energy or thermal conductivity was compared.", "properties": {"density": {"bar": "met", "least_change_taken_as_resolved": "12%"}, "Young's modulus": {"bar": "missed, with an error in a change of 21% (23% among films), against a bar of 11% and 64% for predicting no change", "least_change_taken_as_resolved": "26%"}, "refractive index": {"bar": "missed, with an error in a change of 4.1% among films, against a bar of 3.5% and 19% for predicting no change", "least_change_taken_as_resolved": "7%"}, "dielectric constant κ": {"bar": "missed, with an error in a change of 37% (45% among films), against a bar of 15% and 90% for predicting no change", "least_change_taken_as_resolved": "45%"}, "Tauc gap": {"bar": "missed, with an error in a change of 23%, against a bar of 9% and 39% for predicting no change", "least_change_taken_as_resolved": "26%"}, "mean bond length": {"bar": "missed, with an error in a change of 2.7% among films, against a bar of 2% and 22% for predicting no change", "least_change_taken_as_resolved": "4%"}, "mean coordination number": {"bar": "missed, with an error in a change of 13% (15% among films), against a bar of 10% and 69% for predicting no change", "least_change_taken_as_resolved": "17%"}}}, "known_limit": "In the comparison with measurements, five of nine films with much La or Zr had a calculated κ of 1.6 to 1.8 times the measured one, though two of LaLuO₃ had a third too little. So a rise in κ that comes from adding either may not be real.", "atoms_in_the_cell": {"Al": 8, "La": 14, "O": 63, "Si": 15}, "density_g_per_cm3": 4.283, "youngs_modulus_gpa": 78.108, "mean_coordination": 5.351, "mean_bond_length_angstrom": 2.141, "formation_energy_ev_per_atom": -3.365, "static_dielectric_constant": 12.713, "refractive_index": 1.769, "tauc_gap_ev": 6.215, "bulk_modulus_gpa": 73.776, "shear_modulus_gpa": 29.507, "electronic_dielectric_constant": 3.072, "hse06_gap_between_levels_at_gamma_ev": 5.185, "failures": [], "structure_from_the_learned_potential": {"cubic_cell_side_angstrom": 11.189, "positions_angstrom": {"Al": [[9.639, 11.073, 9.029], [4.445, 0.74, 5.51], [7.793, 8.145, 3.258], [7.263, 4.383, 2.706], [0.844, 4.617, 4.475], [9.923, 4.631, 1.984], [6.838, 6.111, 5.25], [10.582, 7.758, 2.338]], "La": [[1.221, 1.55, 3.602], [2.184, 9.981, 6.543], [5.304, 4.621, 11.007], [9.285, 8.48, 6.286], [4.733, 1.359, 9.088], [4.236, 4.031, 3.54], [8.636, 7.043, 10.992], [8.238, 2.882, 9.022], [3.991, 9.687, 3.193], [0.967, 5.994, 7.8], [1.108, 2.158, 8.289], [7.199, 1.316, 1.15], [4.133, 8.306, 9.879], [2.044, 6.215, 1.106]], "O": [[11.034, 10.766, 1.027], [10.533, 10.359, 5.901], [0.866, 8.449, 1.591], [7.614, 8.949, 10.468], [3.045, 3.517, 1.342], [5.728, 10.413, 9.405], [5.431, 7.119, 5.576], [9.879, 1.678, 4.959], [3.803, 0.696, 7.113], [3.696, 6.139, 7.408], [8.124, 0.349, 9.988], [2.276, 8.688, 4.455], [7.892, 9.652, 4.205], [4.997, 4.164, 6.359], [7.429, 5.202, 9.471], [10.621, 3.843, 8.895], [6.492, 2.513, 10.459], [10.604, 1.158, 10.078], [3.084, 0.332, 4.501], [10.965, 6.157, 10.058], [5.946, 7.114, 8.237], [4.036, 8.315, 1.19], [6.115, 7.899, 2.752], [8.267, 5.427, 1.794], [10.833, 7.998, 4.033], [2.222, 10.773, 2.102], [0.715, 7.758, 6.267], [6.104, 10.805, 2.481], [8.596, 3.323, 3.2], [8.131, 7.104, 4.643], [5.617, 10.685, 5.027], [7.693, 3.045, 5.649], [2.188, 3.409, 4.375], [1.789, 8.398, 8.741], [9.887, 1.101, 7.641], [4.643, 3.961, 8.921], [10.822, 6.166, 1.674], [6.062, 3.385, 1.903], [8.955, 8.216, 1.952], [9.85, 4.042, 0.24], [8.672, 7.172, 8.248], [8.285, 10.053, 8.084], [6.069, 6.847, 0.258], [7.606, 1.061, 3.888], [4.096, 8.714, 7.322], [0.86, 1.954, 1.008], [1.613, 6.191, 4.023], [5.307, 2.177, 5.017], [1.235, 4.156, 10.813], [2.69, 2.042, 10.253], [4.389, 5.908, 2.052], [9.403, 1.502, 1.306], [10.639, 9.646, 9.424], [3.378, 6.279, 10.499], [0.192, 4.898, 6.05], [6.366, 4.938, 4.074], [1.492, 10.986, 8.541], [1.894, 9.806, 10.832], [2.45, 3.943, 7.546], [11.141, 3.941, 3.101], [7.35, 5.422, 6.789], [6.391, 2.218, 7.595], [0.869, 1.203, 6.095]], "Si": [[1.088, 7.604, 4.675], [1.062, 9.673, 9.401], [8.476, 2.307, 4.439], [10.886, 4.575, 10.323], [5.225, 7.24, 1.579], [6.137, 2.956, 6.19], [3.949, 4.509, 7.598], [6.821, 10.822, 3.946], [2.037, 2.858, 0.279], [7.332, 10.134, 9.439], [4.807, 7.326, 7.017], [1.244, 9.963, 1.137], [10.505, 0.735, 6.169], [7.382, 6.217, 8.183], [10.703, 1.088, 0.505]]}}, "structure_relaxed_by_dft": {"cubic_cell_side_angstrom": 11.165, "positions_angstrom": {"Al": [[9.614, 11.052, 8.997], [4.423, 0.786, 5.487], [7.766, 8.134, 3.259], [7.23, 4.369, 2.693], [0.839, 4.608, 4.478], [9.875, 4.58, 2.006], [6.837, 6.089, 5.246], [10.555, 7.721, 2.359]], "La": [[1.195, 1.567, 3.59], [2.186, 9.968, 6.525], [5.288, 4.603, 10.99], [9.294, 8.44, 6.274], [4.745, 1.357, 9.052], [4.208, 4.055, 3.556], [8.626, 7.011, 10.995], [8.239, 2.886, 8.984], [3.969, 9.695, 3.17], [0.959, 5.995, 7.816], [1.119, 2.161, 8.274], [7.18, 1.293, 1.139], [4.131, 8.272, 9.852], [2.012, 6.187, 1.085]], "O": [[10.978, 10.709, 0.984], [10.552, 10.322, 5.903], [0.855, 8.408, 1.597], [7.598, 8.914, 10.447], [3.011, 3.506, 1.382], [5.703, 10.378, 9.397], [5.437, 7.101, 5.559], [9.871, 1.636, 4.909], [3.775, 0.761, 7.088], [3.687, 6.154, 7.394], [8.104, 0.338, 9.966], [2.312, 8.661, 4.446], [7.867, 9.641, 4.199], [4.965, 4.172, 6.331], [7.426, 5.19, 9.467], [10.584, 3.842, 8.874], [6.474, 2.496, 10.427], [10.573, 1.167, 10.043], [3.071, 0.352, 4.478], [10.951, 6.141, 10.076], [5.946, 7.1, 8.22], [4.006, 8.305, 1.188], [6.095, 7.883, 2.748], [8.224, 5.418, 1.779], [10.836, 7.962, 4.046], [2.174, 10.755, 2.106], [0.771, 7.741, 6.266], [6.082, 10.786, 2.47], [8.598, 3.34, 3.175], [8.123, 7.088, 4.639], [5.591, 10.696, 5.021], [7.708, 3.038, 5.628], [2.182, 3.402, 4.401], [1.797, 8.381, 8.707], [9.853, 1.103, 7.609], [4.636, 3.967, 8.899], [10.772, 6.126, 1.697], [6.035, 3.364, 1.9], [8.939, 8.207, 1.967], [9.814, 4.013, 0.251], [8.672, 7.144, 8.207], [8.264, 10.023, 8.057], [6.031, 6.842, 0.238], [7.587, 1.075, 3.853], [4.11, 8.727, 7.299], [0.852, 1.923, 1.005], [1.648, 6.159, 4.007], [5.307, 2.204, 4.978], [1.228, 4.114, 10.782], [2.725, 2.026, 10.252], [4.37, 5.895, 2.042], [9.384, 1.498, 1.324], [10.628, 9.637, 9.382], [3.339, 6.251, 10.466], [0.165, 4.936, 6.033], [6.366, 4.909, 4.083], [1.521, 10.98, 8.536], [1.898, 9.764, 10.814], [2.428, 3.965, 7.546], [11.125, 3.907, 3.108], [7.317, 5.371, 6.785], [6.382, 2.241, 7.56], [0.877, 1.215, 6.093]], "Si": [[1.127, 7.573, 4.673], [1.074, 9.657, 9.376], [8.476, 2.307, 4.407], [10.854, 4.551, 10.317], [5.2, 7.231, 1.572], [6.14, 2.989, 6.153], [3.934, 4.521, 7.581], [6.799, 10.814, 3.943], [2.036, 2.832, 0.294], [7.314, 10.097, 9.419], [4.808, 7.331, 6.996], [1.22, 9.923, 1.132], [10.492, 0.727, 6.15], [7.374, 6.194, 8.169], [10.665, 1.071, 0.495]]}}, "run_times": ["melt and quench on the learned potential PET-MAD-S 1.6 (with VASP's single points, to correct its pressure), 6 runs (97 to 100 atoms): 5,724 to 6,327 s each on 4 vCPUs (AMD EPYC, Intel Xeon).", "r²SCAN+rVV10 relaxation in VASP, 6 runs (97 to 100 atoms): 362 to 1,208 s each on 16 vCPUs (AMD EPYC).", "r²SCAN response to a field in VASP, 4 runs (97 to 100 atoms): 1,302 to 3,012 s each on 16 vCPUs (AMD EPYC, Intel Xeon).", "r²SCAN+rVV10 force constants in VASP, 4 runs (97 to 100 atoms): 553 to 1,415 s each on 16 vCPUs (AMD EPYC, Intel Xeon).", "r²SCAN+rVV10 elastic constants in VASP, 6 runs (97 to 100 atoms): 1,066 to 1,829 s each on 16 vCPUs (AMD EPYC, Intel Xeon).", "HSE06 levels in VASP, 4 runs (97 to 100 atoms): 196 to 340 s each on 16 vCPUs (AMD EPYC, Intel Xeon).", "r²SCAN optical spectrum in VASP, 4 runs (97 to 100 atoms): 609 to 1,158 s each on 16 vCPUs (AMD EPYC, Intel Xeon).", "r²SCAN response to a field in VASP (again, by damped steps, as the Born charges had missed their sum rule), 2 runs (97 to 100 atoms): 1,228 to 2,667 s each on 16 vCPUs (AMD EPYC, Intel Xeon)."]}